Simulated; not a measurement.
{"formula": "BiInTeS2", "space_group": "P2_1/m", "property": "point defect", "of": {"defect": "S vacancy", "site": ["S", "2e", 0.9015, 0.25, 0.5711]}, "method": {"name": "DD-RSH-CAM supercell at one k-point, with the atoms held where r²SCAN+rVV10 left them after a search in PBEsol, and corrected for its size", "program": "VASP 6.6.1, with our DFT code for the band gap and the permittivities, and pydefect 0.10.1 for the correction", "known_error": "Seven anion vacancies' levels were 0.2 eV from measured ones on average."}, "notes": ["The remaining notes are on the crystal's structure and ground state.", "With spin–orbit coupling a gap in r²SCAN+rVV10 is usually too narrow, so it needn't be nearer the real one than the gap without."], "caution": "Some of these results are doubtful; see the notes after them.", "structure": {"cell": {"a": 6.748, "b": 5.321, "c": 7.947, "beta": 96.66}, "sites": [["Bi", "2e", 0.2416, 0.25, 0.4084], ["In", "2e", 0.1172, 0.25, 0.8619], ["Te", "2e", 0.4946, 0.25, 0.7628], ["S", "2e", 0.9015, 0.25, 0.5711], ["S", "2e", 0.9453, 0.25, 0.1215]], "relaxed_in": "r²SCAN+rVV10", "starting_structure": "a calculated one from the Alexandria database"}, "values": {"host_band_gap_eV": 1.63, "stable_charges": [2, 0], "further_charges_may_be_stable": true, "transition_levels": [{"charges": "+2/0", "above_valence_band_eV": 1.22, "below_conduction_band_eV": 0.42}]}, "ground_state": {"method": "r²SCAN+rVV10", "program": "our DFT code", "energy_above_hull_meV_per_atom": 110, "magnetic_order": "none"}, "notes_on_the_results": {"notes": ["Charges from +2 to 0 were calculated, in a supercell of 50 atoms whose images lie 11.0 Å apart. There, at one mean-value k-point, away from Γ, VASP relaxed eight defect structures with PBEsol, and then, with r²SCAN+rVV10, the best at each charge that the defect held. A relaxation stops, often at its first step in the second functional, once it is predicted to gain under 4 meV more in the first or 8 meV in the second, and that gain is counted. One that runs out of steps may have up to 50 meV left. The size correction (after Kumagai and Oba) uses a static permittivity of 20 to 109 by axis. Of two sites it is on the one that is lowest at a charge of +2, by 0.35 eV in PBEsol. Its other charges were started only there, and on another site its levels may differ.", "VASP then ran DD-RSH-CAM on two of the defect's structures and on the perfect cell, with the atoms held. Those are the states that were stable in r²SCAN or might become so, and the hybrid hasn't tested any other charge. The valence-band top is the perfect cell's highest level, moved by r²SCAN's step from its k-point to the true top, and the gap of 1.6 eV is DD-RSH-CAM's by our DFT code. These values leave out spin–orbit coupling, which narrows the ground state's gap by 0.12 eV. DD-RSH-CAM's share of exact exchange falls from 100% at short range to 9% at long range, which is the inverse of the crystal's electronic permittivity, and is half way between at 0.4 Å.", "As the Fermi level rises through the gap, the defect's charge goes from +2 to 0. (+2/0) lies 1.22 eV above the valence-band top and 0.42 eV below the conduction-band bottom. It takes more than one electron at once (negative U), and there the charge +1 lies 0.41 eV higher by a hydrogen-like estimate. No negative state was found to be stable in the gap.", "Counting from the valence-band top, the study from r²SCAN+rVV10's energies, in HSE06's gap of 1.6 eV, has (+2/0) at 1.15 eV. That puts (+2/0) 0.46 eV below HSE06's conduction-band bottom.", "At a charge of +2, its nearest In (at first 2.58 Å away) moves about 0.4 Å outwards, and its 3 nearest Bi (at first 2.76 to 2.84 Å away) move about 0.35 Å outwards. At a charge of 0, its nearest In (at first 2.58 Å away) moves about 0.8 Å inwards, and its 3 nearest Bi (at first 2.76 to 2.84 Å away) move by 0.2 to 0.5 Å outwards.", "No run was made at a negative charge, since the search stops where PBEsol shows no level of the defect's own for more electrons, so such a state isn't ruled out.", "The remaining notes are on the crystal's structure and ground state.", "Spin–orbit coupling narrows the gap in r²SCAN+rVV10 little, if at all. In our tests on such compounds of Pb, Bi or Po, that gap was typically 20 to 30% narrower than HSE06's, which may itself be too wide."]}, "run_times": {"this_property": ["Our DFT code, r²SCAN DFPT permittivity and Born charges with their ground state (10 atoms, 60 k-points, 280-point k-mesh for the density and further k-points of its own for the field's response): 2.2 min on 16 vCPUs (Intel Xeon).", "Our DFT code, RPA@r²SCAN dielectric matrix at one q-point with its ground state (10 atoms, 2 k-points, 1,182 empty bands, 150 eV screening cutoff): 15 s on 16 vCPUs (AMD EPYC).", "Our DFT code, DD-RSH-CAM single point (10 atoms, 75 k-points): 4.2 min on 16 vCPUs (Intel Xeon).", "Our DFT code, DD-RSH-CAM's screened stand-in single point with band energies (10 atoms, 75 k-points, bands at 8 k-points): 3.1 min on 16 vCPUs (AMD EPYC).", "Our DFT code, r²SCAN single point, 2 runs (10 atoms): 6 s (36 k-points) and 17 s (150 k-points) on 4 vCPUs (AMD EPYC).", "Our DFT code, r²SCAN single point with band energies (10 atoms, 36 k-points, bands at 97 k-points): 9 s on 16 vCPUs (AMD EPYC).", "Our DFT code, r²SCAN single point with band energies, 4 runs (10 atoms): from 9 s (36 k-points, bands at 10 k-points) to 22 s (36 k-points, bands at 67 k-points) on 4 vCPUs, summing to 55 s.", "Our DFT code, HSE06 single point with band energies (10 atoms, 75 k-points, bands at 9 k-points): 6.4 min on 16 vCPUs (AMD EPYC).", "Our DFT code, r²SCAN DFPT Γ-point phonons, permittivity and Born charges with their ground state (10 atoms, 60 k-points, 280-point k-mesh for the density and further k-points of its own for the field's response): 98 s on 16 vCPUs (AMD EPYC).", "Our DFT code, r²SCAN DFPT Γ-point phonons with their ground state (10 atoms, 210 k-points): 56 s on 16 vCPUs (AMD EPYC).", "pydefect, finite-size charge corrections, 7 runs: 2 s each on 4 vCPUs (AMD EPYC), summing to 14 s.", "Its runs, timed or not, include those on the perfect crystal, and the semilocal search for the defect's structures."]}}